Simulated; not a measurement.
{"formula": "SrPdCl6", "space_group": "R-3m", "property": "refractive index and optical absorption", "method": {"name": "r²SCAN+rVV10 by independent particles, moved to HSE06's gap, without excitons, local fields, phonons or spin–orbit coupling", "program": "dft", "known_error": "In our tests on 54 crystals with direct gaps over 1.2 eV, it missed the refractive index measured below the gap by 3% on average, while Abbe numbers were about a quarter too high, and absorption near the edge was often only half the measured."}, "notes": ["The onsets share the error of HSE06's gap. We have no test on such crystals, and in our tests on nine compounds of Pd, Pt or Ir without moments, none an oxide, fluoride or chloride, HSE06 missed the measured gap by 0.3 eV on average, either way."], "caution": "Some of these results are doubtful; see the notes after them.", "values": {"refractive_index_at_long_wavelengths": 2.48, "electronic_permittivity": 6.16, "refractive_index_at_589_nm": 3.24, "refractive_index_at_589_nm_by_polarisation": {"across c": 3.08, "along c": 3.55}, "birefringence_at_long_wavelengths": 0.244, "birefringence_at_589_nm": 0.466, "abbe_number": null, "onset_of_direct_absorption_at_1_per_μm_eV": 2.14, "onset_above_band_gap_eV": 0.39, "onset_of_direct_absorption_at_10_per_μm_eV": 2.29, "direct_absorption_at_589_nm_per_μm": 0.62, "efficiency_of_an_ideal_solar_cell_0.5_μm_thick_by_direct_absorption_percent": 17.0}, "structure": {"cell": {"a": 9.48, "c": 7.606}, "sites": [["Sr", "3a", 0, 0, 0], ["Pd", "3b", 0, 0, 0.5], ["Cl", "18h", 0.1136, 0.8864, 0.6817]], "relaxed_in": "r²SCAN+rVV10", "starting_structure": "a calculated one, made by putting other elements into a structure from the Materials Project or the Crystallography Open Database and relaxing it with the learned potential PET-OMat"}, "ground_state": {"method": "r²SCAN+rVV10", "program": "dft", "energy_above_hull_meV_per_atom": 64, "magnetic_order": "none"}, "notes_on_the_results": {"notes": ["Every transition is moved up by 0.90 eV, which makes the least direct gap 1.77 eV, as in HSE06. The band gap in HSE06 is 1.75 eV, and without phonons nothing is absorbed between the two.", "The transition across r²SCAN+rVV10's least direct gap, at Γ, is forbidden or nearly so: its Kane energy 2|p|²/m is under 0.01 eV. The first transition at that point whose mean Kane energy is 1 eV or more lies 0.55 eV higher.", "Direct absorption that is under 1 per μm, but can still matter in a thick piece, begins at the least direct gap of 1.77 eV.", "Some polarisation reaches 1 per μm at 2.08 eV, and at 2.22 eV all of them do, a spread of 0.14 eV. By axis, it is first reached at 2.22 eV across c and 2.08 eV along c.", "Up to 9 eV, the mean ε₂, smoothed by 0.1 eV, has a peak of 12 at 2.9 eV.", "Light of 589 nm lies above the direct gap, so the index there is the real part of a complex one, which we haven't tested and which can change fast with the wavelength. The mean index rises by 0.8317 from 656 to 486 nm, for an Abbe number of 2.7, which doesn't count, since the crystal absorbs at or near those wavelengths.", "Sunlight (AM1.5G) offers 21.1 mA/cm² above the band gap of 1.75 eV, of which a film 500 nm thick on a mirror, with no reflection at its front, absorbs 12.8. With only the radiative loss of a perfect absorber with that gap, a film's efficiency would be 17.0%. That is as uncertain as the absorption near the edge.", "The shift exceeds the gap that it corrects, so the strength of the absorption near the edge is uncertain. Local fields would lower the index and the absorption most for light polarised perpendicular to its chains.", "The remaining notes are on the crystal's structure and ground state.", "The crystal's relaxation moved far from the starting structure.", "The crystal lies 64 meV per atom above another structure of this formula, one from Alexandria in space group C2/c.", "In our tests on compounds of Rh, Ir, Pd, Pt or Au with oxygen or a halogen, so narrow a gap in r²SCAN+rVV10 was typically 45 to 65% narrower than HSE06's, which may itself be too wide."]}, "run_times": {"this_property": ["HSE06 single point with band energies (8 atoms, 100 k-points, bands at 2 k-points): 20 s on 16 vCPUs (AMD EPYC).", "r²SCAN+rVV10 single point with independent-particle optics (8 atoms, 176 k-points, 82 bands, k·p interpolation between the k-points): 29 s on 4 vCPUs (AMD EPYC).", "r²SCAN+rVV10 single point with independent-particle optics (8 atoms, 176 k-points, 1 k-point for the optics, 23 empty bands): 15 s on 4 vCPUs (AMD EPYC).", "Together these used 8.3 vCPU-minutes."]}}